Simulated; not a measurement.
{"series": "A molecule breaks one of a surface atom's bonds (the etchant: HBr; the proton's relay: none; the surface: Si(110), with one H on each top Si atom; the site: 1; the atom's end groups: Br; the atom's bonds to the solid: 3; the kind of bond: one to the solid)", "what_changes": "the bond", "about": "These values are gathered from the members' own records, and the series may have further members that aren't given here. A pair of members is compared in the methods that have both. The methods disagree on it if two put it in opposite orders, each by more than any stated margin, and it's otherwise too close to tell if one is within that margin. Signs are counted likewise. A percentage is null where the mean size is within the margin. Agreement between methods doesn't show that they're right.", "quantities": [{"quantity": "the adsorption energy, in eV", "methods_and_checks": [{"for": ["to *Si (a back bond)"], "about": "Plane-wave PAW DFT on slabs in VASP 6.6.1, with no zero-point terms. A learned potential proposed the structures, r²SCAN+rVV10 converged them, and any other method is a single point on those. Where 17 saddles from the same search were set against experiments, mostly for small molecules on silicon and metals, r²SCAN+rVV10's energy from the gas was off by 0.38 eV on average (70% of their mean size), and too low in 16. Against seven measured activation energies of eliminations from silanes, halodisilanes and germanes in the gas, r²SCAN+rVV10 with zero-point terms was off by 0.18 eV on average (8%), and missed our mark on the changes between like reactions (0.28 eV off, or about 100% of their mean size). On those molecules ωB97M-V (7%) and CCSD(T) (5%) met our marks. The highest step of one atom's removal didn't predict the measured activation energies of eight whole etches of Si and SiO₂, and missed our mark. Three of those, all by halogens or their atoms, had a stage for which no path to a stable product was found, and the other five were off by 0.8 eV on average (about 80%). These checks, and any counts of repeated searches, are from calculations in our DFT code, another code. The quickest 26 of 28 steps that were searched afresh in both codes had the same sort of outcome, though in one a search found only a part of the path. Their r²SCAN+rVV10 barriers and other energies differed by a mean 0.018 eV (under 2%), and by at most 0.05 eV but for two reaction energies (0.13 and 0.28 eV), whose searches probably found different products. The other 2 weren't compared. RPBE has no dispersion term, so can put a state that dispersion binds, as it does a large adsorbed molecule, far too high. The methods' agreement is therefore also counted without it. A value “on a cluster” is a hybrid's on the slab, corrected to the named method on a cluster that is cut from it, and so isn't independent of that hybrid's."}, {"for": ["to *SiH (a chain bond)"], "about": "Plane-wave PAW DFT on slabs in VASP 6.6.1, with no zero-point terms. A learned potential proposed the structures, r²SCAN+rVV10 converged them, and any other method is a single point on those. Where 17 saddles from the same search were set against experiments, mostly for small molecules on silicon and metals, r²SCAN+rVV10's energy from the gas was off by 0.38 eV on average (70% of their mean size), and too low in 16. Against seven measured activation energies of eliminations from silanes, halodisilanes and germanes in the gas, r²SCAN+rVV10 with zero-point terms was off by 0.18 eV on average (8%), and missed our mark on the changes between like reactions (0.28 eV off, or about 100% of their mean size). On those molecules ωB97M-V (7%) and CCSD(T) (5%) met our marks. The highest step of one atom's removal didn't predict the measured activation energies of eight whole etches of Si and SiO₂, and missed our mark. Three of those, all by halogens or their atoms, had a stage for which no path to a stable product was found, and the other five were off by 0.8 eV on average (about 80%). These checks, and any counts of repeated searches, are from calculations in our DFT code, another code. The quickest 26 of 28 steps that were searched afresh in both codes had the same sort of outcome, though in one a search found only a part of the path. Their r²SCAN+rVV10 barriers and other energies differed by a mean 0.018 eV (under 2%), and by at most 0.05 eV but for two reaction energies (0.13 and 0.28 eV), whose searches probably found different products. The other 2 weren't compared. RPBE has no dispersion term, so can put a state that dispersion binds, as it does a large adsorbed molecule, far too high. The methods' agreement is therefore also counted without it."}], "members": [{"member": "to *Si (a back bond)", "r²SCAN+rVV10": -0.21, "CCSD(T) on a cluster": -0.21, "HSE06-D3(BJ)": -0.27, "rev-vdW-DF2": -0.22, "RPBE": 0.02, "ωB97M-V on a cluster": -0.21}, {"member": "to *SiH (a chain bond)", "r²SCAN+rVV10": -0.21, "HSE06-D3(BJ)": -0.26, "rev-vdW-DF2": -0.23, "RPBE": 0.02}], "agreement": {"margin": 0.03, "all methods but CCSD(T) on a cluster and RPBE and ωB97M-V on a cluster": {"on_each_member's_sign": {"agree": 2, "disagree": 0}, "on_each_pair's_order": {"agree": 0, "disagree": 0, "too_close_to_tell": 1}}, "all methods": {"on_each_member's_sign": {"agree": 0, "disagree": 0, "too_close_to_tell": 2}, "on_each_pair's_order": {"agree": 0, "disagree": 0, "too_close_to_tell": 1}}, "HSE06-D3(BJ) against r²SCAN+rVV10": {"on_each_member's_sign": {"agree": 2, "disagree": 0}, "on_each_pair's_order": {"agree": 0, "disagree": 0, "too_close_to_tell": 1}, "mean_difference": -0.055, "mean_absolute_difference_as_percent_of_the_mean_size": 26.2, "mean_absolute_difference_in_changes_between_members_as_percent_of_their_mean_size": null}, "rev-vdW-DF2 against r²SCAN+rVV10": {"on_each_member's_sign": {"agree": 2, "disagree": 0}, "on_each_pair's_order": {"agree": 0, "disagree": 0, "too_close_to_tell": 1}, "mean_difference": -0.015, "mean_absolute_difference_as_percent_of_the_mean_size": 7.1, "mean_absolute_difference_in_changes_between_members_as_percent_of_their_mean_size": null}, "RPBE against r²SCAN+rVV10": {"on_each_member's_sign": {"agree": 0, "disagree": 0, "too_close_to_tell": 2}, "on_each_pair's_order": {"agree": 0, "disagree": 0, "too_close_to_tell": 1}, "mean_difference": 0.23, "mean_absolute_difference_as_percent_of_the_mean_size": 109.5, "mean_absolute_difference_in_changes_between_members_as_percent_of_their_mean_size": null}}}, {"quantity": "the reaction energy, in eV", "methods_and_checks": [{"for": ["to *Si (a back bond)"], "about": "Plane-wave PAW DFT on slabs in VASP 6.6.1, with no zero-point terms. A learned potential proposed the structures, r²SCAN+rVV10 converged them, and any other method is a single point on those. Where 17 saddles from the same search were set against experiments, mostly for small molecules on silicon and metals, r²SCAN+rVV10's energy from the gas was off by 0.38 eV on average (70% of their mean size), and too low in 16. Against seven measured activation energies of eliminations from silanes, halodisilanes and germanes in the gas, r²SCAN+rVV10 with zero-point terms was off by 0.18 eV on average (8%), and missed our mark on the changes between like reactions (0.28 eV off, or about 100% of their mean size). On those molecules ωB97M-V (7%) and CCSD(T) (5%) met our marks. The highest step of one atom's removal didn't predict the measured activation energies of eight whole etches of Si and SiO₂, and missed our mark. Three of those, all by halogens or their atoms, had a stage for which no path to a stable product was found, and the other five were off by 0.8 eV on average (about 80%). These checks, and any counts of repeated searches, are from calculations in our DFT code, another code. The quickest 26 of 28 steps that were searched afresh in both codes had the same sort of outcome, though in one a search found only a part of the path. Their r²SCAN+rVV10 barriers and other energies differed by a mean 0.018 eV (under 2%), and by at most 0.05 eV but for two reaction energies (0.13 and 0.28 eV), whose searches probably found different products. The other 2 weren't compared. RPBE has no dispersion term, so can put a state that dispersion binds, as it does a large adsorbed molecule, far too high. The methods' agreement is therefore also counted without it. A value “on a cluster” is a hybrid's on the slab, corrected to the named method on a cluster that is cut from it, and so isn't independent of that hybrid's."}, {"for": ["to *SiH (a chain bond)"], "about": "Plane-wave PAW DFT on slabs in VASP 6.6.1, with no zero-point terms. A learned potential proposed the structures, r²SCAN+rVV10 converged them, and any other method is a single point on those. Where 17 saddles from the same search were set against experiments, mostly for small molecules on silicon and metals, r²SCAN+rVV10's energy from the gas was off by 0.38 eV on average (70% of their mean size), and too low in 16. Against seven measured activation energies of eliminations from silanes, halodisilanes and germanes in the gas, r²SCAN+rVV10 with zero-point terms was off by 0.18 eV on average (8%), and missed our mark on the changes between like reactions (0.28 eV off, or about 100% of their mean size). On those molecules ωB97M-V (7%) and CCSD(T) (5%) met our marks. The highest step of one atom's removal didn't predict the measured activation energies of eight whole etches of Si and SiO₂, and missed our mark. Three of those, all by halogens or their atoms, had a stage for which no path to a stable product was found, and the other five were off by 0.8 eV on average (about 80%). These checks, and any counts of repeated searches, are from calculations in our DFT code, another code. The quickest 26 of 28 steps that were searched afresh in both codes had the same sort of outcome, though in one a search found only a part of the path. Their r²SCAN+rVV10 barriers and other energies differed by a mean 0.018 eV (under 2%), and by at most 0.05 eV but for two reaction energies (0.13 and 0.28 eV), whose searches probably found different products. The other 2 weren't compared. RPBE has no dispersion term, so can put a state that dispersion binds, as it does a large adsorbed molecule, far too high. The methods' agreement is therefore also counted without it."}], "members": [{"member": "to *Si (a back bond)", "r²SCAN+rVV10": -0.43, "CCSD(T) on a cluster": -0.39, "HSE06-D3(BJ)": -0.38, "rev-vdW-DF2": -0.43, "RPBE": -0.05, "ωB97M-V on a cluster": -0.48}, {"member": "to *SiH (a chain bond)", "r²SCAN+rVV10": 1.13, "HSE06-D3(BJ)": 1.03, "rev-vdW-DF2": 1.03, "RPBE": 1.72}], "agreement": {"margin": 0.03, "all methods but CCSD(T) on a cluster and RPBE and ωB97M-V on a cluster": {"on_each_member's_sign": {"agree": 2, "disagree": 0}, "on_each_pair's_order": {"agree": 1, "disagree": 0}}, "all methods": {"on_each_member's_sign": {"agree": 2, "disagree": 0}, "on_each_pair's_order": {"agree": 1, "disagree": 0}}, "HSE06-D3(BJ) against r²SCAN+rVV10": {"on_each_member's_sign": {"agree": 2, "disagree": 0}, "on_each_pair's_order": {"agree": 1, "disagree": 0}, "mean_difference": -0.025, "mean_absolute_difference_as_percent_of_the_mean_size": 9.6, "mean_absolute_difference_in_changes_between_members_as_percent_of_their_mean_size": 9.6}, "rev-vdW-DF2 against r²SCAN+rVV10": {"on_each_member's_sign": {"agree": 2, "disagree": 0}, "on_each_pair's_order": {"agree": 1, "disagree": 0}, "mean_difference": -0.05, "mean_absolute_difference_as_percent_of_the_mean_size": 6.4, "mean_absolute_difference_in_changes_between_members_as_percent_of_their_mean_size": 6.4}, "RPBE against r²SCAN+rVV10": {"on_each_member's_sign": {"agree": 2, "disagree": 0}, "on_each_pair's_order": {"agree": 1, "disagree": 0}, "mean_difference": 0.485, "mean_absolute_difference_as_percent_of_the_mean_size": 62.2, "mean_absolute_difference_in_changes_between_members_as_percent_of_their_mean_size": 13.5}}}]}